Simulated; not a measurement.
{"formula": "Hf3Ti4Bi2", "space_group": "C2/m", "property": "plasma frequency and Fermi velocity", "method": {"name": "r²SCAN", "program": "The DFT code and BoltzTraP2 26.3.1", "known_error": "In our tests on 28 metals, its plasma frequencies missed the measured ones by 13% in the median and were mostly too high, most of all in the magnets Fe and FeSn, at 1.7 and 2.6 times the measured."}, "notes": ["BoltzTraP2 interpolated the bands from 1159 irreducible k-points. The sums over the Fermi surface are at 300 K, without spin–orbit coupling. The plasma frequency is Drude's, unscreened. All electrons are taken to have one mean free path λ, which isn't calculated. Correlations that make electrons heavier are left out.", "These are the figures of the magnetic order that is given, and can change much with that order.", "The remaining notes are on the crystal's structure and ground state.", "r²SCAN can give a metal moments that are too large, or that the real one lacks, and can choose the wrong order."], "values": {"plasma_frequency_eV": 1.75, "rms_fermi_velocity_1e5_m_per_s": 1.96, "resistivity_times_mean_free_path_1e-16_ohm_m2": 33.7, "lowest_plasma_frequency_eV": 1.39, "highest_plasma_frequency_eV": 2.23, "resistivity_times_mean_free_path_along_best_axis_1e-16_ohm_m2": 21.8, "resistivity_times_mean_free_path_along_worst_axis_1e-16_ohm_m2": 50.4}, "structure": {"cell": {"a": 10.504, "b": 3.75, "c": 9.973, "beta": 109.37}, "sites": [["Hf", "2a", 0, 0, 0], ["Hf", "4i", 0.35, 0, 0.4583], ["Ti", "4i", 0.0017, 0, 0.68], ["Ti", "4i", 0.3343, 0, 0.1042], ["Bi", "4i", 0.3226, 0, 0.7742]], "relaxed_in": "r²SCAN", "starting_structure": "a calculated one from the Alexandria database"}, "ground_state": {"method": "r²SCAN", "program": "dft", "energy_above_hull_meV_per_atom": 88, "magnetic_order": "antiferromagnetic"}, "notes_on_the_results": {"notes": ["The plasma frequency is 2.23 eV along b, 1.51 at 12° from the normal to the bc plane and 1.39 at 12° from c, with a root mean square of 1.75. On their own k-mesh, these sums have 0.63 states per eV and atom at the Fermi level.", "The resistivity times λ is 21.8 × 10⁻¹⁶ Ω m² along b, 43.0 at 9° from the normal to the bc plane and 50.4 at 9° from c, with a harmonic mean of 33.7."]}, "run_times": {"this_property": ["r²SCAN single point with band energies, 9 runs (18 atoms, 270 k-points, spin-polarised): from 2.0 min (bands at 64 k-points) to 7.3 min (bands at 386 k-points) on 16 vCPUs (Intel Xeon), summing to 42 min.", "BoltzTraP2, band interpolation and Boltzmann transport, 4 runs (18 atoms, 24 bands): from 5 s (64 irreducible k-points) to 8 s (1,159 irreducible k-points) on 4 vCPUs (AMD EPYC), summing to 24 s.", "Together these used 11 vCPU-hours."]}}